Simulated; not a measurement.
{"formula": "Li3BiMg2O6", "space_group": "C2/m", "property": "orbital make-up of the electronic states", "method": {"name": "r²SCAN, with Löwdin's projections of the states", "program": "our DFT code", "known_error": "In our tests on 61 crystals, our DFT code and VASP agreed within 0.05 eV on a centre and 1 point on a share nine times in ten, but another choice of orbitals often changes a share by 10 to 60% of itself, and typically moves a centre by 0.1 eV, or by 0.3 for an early metal's d and 0.7 for a metal's p."}, "notes": ["Our DFT code projects the states on free atoms' orbitals, made orthogonal by Löwdin's method, and our own script averages over energy, so counts and shares are approximate.", "A shell's centre is the mean energy of the middle 80% of its filled states, over all its element's atoms, and its marks are the means around their 10% and 90% points. Its count includes its share of the bonds, so a formally empty shell has one too.", "What a shell has below the lowest energy that is counted, as in the 2s bands of N, O and F, is left out, so its count can be short.", "Energies are from the valence-band top, and states are counted down to −12 eV, or −17 for Bi 6s. A shell may have gaps between its marks, so its centre is a mean and needn't be a level. Weight in a distant band can pull a mark far out, and the centre too.", "The shares of the highest filled and the lowest empty state are means over any states that are degenerate with them. Those within 0.3 eV can differ, since a flatter band nearby can outweigh that state.", "The rest of the states lies in shells that aren't named, such as most elements' outer s, or in no orbital, as between the atoms. Most metals' empty p shells aren't projected on, so their neighbours' counts and shares take in part of that weight.", "These states are calculated without spin–orbit coupling, which would split Bi 6p.", "The remaining notes are on the crystal's structure and ground state.", "The gap in r²SCAN is typically 20 to 30% too narrow, by our tests."], "values": {"filled_shells": {"Bi 6s": {"electrons_per_atom": 0.9, "centre_eV": -8.21, "lower_mark_eV": -8.3, "upper_mark_eV": -8.1}, "Bi 6p": {"electrons_per_atom": 1.2, "centre_eV": -3.71, "lower_mark_eV": -4.2, "upper_mark_eV": -2.5}, "O 2p": {"electrons_per_atom": 5.2, "centre_eV": -1.58, "lower_mark_eV": -3.8, "upper_mark_eV": -0.4}}, "shares_within_0.3_eV_of_the_valence_band_top_percent": {"O 2p": 98, "the rest": 2}, "shares_within_0.3_eV_of_the_conduction_band_bottom_percent": {"O 2p": 51, "Bi 6s": 22, "the rest": 28}, "shares_of_the_highest_filled_state_percent": {"O 2p": 98, "the rest": 2}, "shares_of_the_lowest_empty_state_percent": {"O 2p": 46, "Bi 6s": 20, "the rest": 34}}, "structure": {"cell": {"a": 5.286, "b": 9.17, "c": 5.218, "beta": 109.47}, "sites": [["Li", "2a", 0, 0, 0], ["Li", "4g", 0, 0.3242, 0], ["Bi", "2d", 0, 0.5, 0.5], ["Mg", "4h", 0, 0.1664, 0.5], ["O", "4i", 0.2444, 0, 0.7321], ["O", "8j", 0.2433, 0.3336, 0.7347]], "relaxed_in": "r²SCAN", "starting_structure": "a calculated one from the Open Quantum Materials Database"}, "ground_state": {"method": "r²SCAN", "program": "our DFT code", "energy_above_hull_meV_per_atom": 0, "magnetic_order": "none"}, "run_times": {"this_property": ["Our DFT code, r²SCAN single point with density of states (12 atoms, 180 k-points, 1,859-point k-mesh for the density of states): 13 s on 16 vCPUs (AMD EPYC)."]}}